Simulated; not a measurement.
{"material": "amorphous SiO₂/largely crystalline HfO₂ with an oxide layer of 50% Al and 50% La", "family": "dipole layers between amorphous silica and largely crystalline hafnia", "design": {"dopant": "Al", "codopant": "La", "share": 50}, "added_cations_1e14_per_cm2": {"Al": 3.63, "La": 3.63}, "method": "Learned potentials made this structure. NEP89 quenched the two films, and PET-MAD relaxed them, and then, with every mass set to 25 u, melted the middle of the stack at 5000 K, held it at 3200 K for 4.5 ps, cooled it to 1400 K in 9 ps and then to 100 K, and relaxed it. r²SCAN at 500 eV (PAW, Γ point, dipole correction) then relaxed it for up to 12 steps, towards 0.12 eV/Å. Atoms tagged 0 stayed where the potentials put them, and those tagged 2 moved as one body. The undoped stacks' and crystalline oxides' values were calculated beforehand in the DFT code, with the same PAW files. A threshold shift is the vacuum step of a blank, which is the same stack with a layer of HfO₂, less this stack's.", "check_against_measurements": "This method missed its check: for six elements, differences between mean shifts were 0.32 V off, where 0.25 was allowed and predicting no change gives 0.44. That supports a large change's direction, and not its size. The other quantities are unchecked. Measured with Al alone, in other stacks: +40 mV for each 10¹⁴/cm² (Suarez-Segovia et al., IEEE Electron Device Letters), and +0.12 V for 0.56 nm of its oxide (Zheng et al., IEEE Transactions on Electron Devices, 2022).", "limits": "There is no silicon channel, gate metal or fixed charge, and the layer was put at the interface by hand. The potentials have no explicit long-range electrostatics. PET-MAD's energies favour large dipoles more than r²SCAN's do, so it probably exaggerates differences between layers. The slab's free faces can set its gap. The melt's height is fixed by an assumed volume for each oxide, which the added thickness mostly repeats.", "note": "This is one small glass. Its step scatters from glass to glass by 0.6 to 1.2 V, depending on the layer, so only the mean of many is a prediction. A state's shares are as the DFT code divides it among the atoms, and another division would give other shares.", "zero_of_the_shifts": "The blank only adds HfO₂ to HfO₂, which should shift nothing, yet its vacuum step lies 0.26 ± 0.05 V from that of the stack with no layer, for an unknown cause. So the zero of these shifts is unsure by about that much, and those from the blank were mostly more negative than the measured ones.", "threshold_shift_of_all_cells_V": {"mean": -0.405, "standard_error": 0.08, "cells": 128, "mean_from_the_stack_with_no_layer": -0.14}, "r2SCAN": {"vacuum_step_hafnia_less_silica_eV": -1.416, "slab_gap_eV": 3.648, "highest_filled_state_shares": {"Si": 0.0, "O": 0.93, "Hf": 0.02, "Al": 0.0, "La": 0.04}, "lowest_empty_state_shares": {"Si": 0.0, "O": 0.43, "Hf": 0.57, "Al": 0.0, "La": 0.0}, "threshold_shift_V": -0.559, "largest_force_left_eV_per_angstrom": 0.047, "dopants": {"Al": {"effective_coordination_number": 4.19, "oxygen_bond_angstrom": 1.803, "share_of_its_oxygens_on_Si": 0.69, "share_of_its_oxygens_on_Hf": 0.38}, "La": {"effective_coordination_number": 4.9, "oxygen_bond_angstrom": 2.4, "share_of_its_oxygens_on_Si": 0.47, "share_of_its_oxygens_on_Hf": 0.59}}, "Si_O_Si_bridges": 39, "oxygens_on_one_Si": 18, "O_O_bonds": 0}, "structure_from_the_learned_potentials": {"cell_angstrom": [10.5, 10.5, 29.0], "elements": "Si Si O O O Si O Si Si O O Si O O Si O O O O O O Si O O Si Si Si Si O O O Si O O O O Si O Si O O O O O Si O O O Si O O Si O Si O O Si O O O Si O Si O O O O O Si O Si O O O O Hf O Hf O Hf O O Hf O Hf Hf O O Hf O O O Hf O Hf O Hf O O O Hf O Hf O Hf Hf O Hf O O O O O O O O O O O O Hf O O O O Hf Hf O O Hf O O O Hf Hf Hf O Hf O O Hf O O O Al O O O O La O La Al O O O O O O La La Al O Al", "tags": "01101100010001111011011010111101100111011111110010010011101000001100010021211111222212222112121221111122111221211121212122121212122221222111221111111111111111111111", "positions_angstrom": [[5.265, 9.789, 6.25], [7.583, 5.771, 9.342], [3.388, 4.078, 12.5], [4.364, 3.748, 6.655], [8.742, 5.31, 10.455], [2.183, 5.206, 12.278], [2.082, 4.79, 7.305], [4.171, 7.804, 8.263], [0.012, 1.104, 6.977], [2.913, 9.058, 11.916], [4.382, 6.175, 7.983], [0.307, 8.926, 5.985], [2.952, 1.602, 7.46], [9.76, 2.469, 15.882], [9.019, 9.544, 10.978], [7.398, 1.719, 15.177], [5.737, 4.221, 15.572], [5.263, 8.869, 7.627], [8.197, 3.985, 14.015], [9.186, 0.513, 10.358], [6.665, 4.502, 8.775], [3.831, 7.796, 11.417], [1.79, 2.929, 9.21], [0.81, 10.486, 6.088], [8.524, 1.867, 10.924], [8.231, 9.89, 6.222], [0.448, 0.226, 13.053], [6.841, 4.833, 14.527], [5.508, 3.508, 11.014], [9.687, 2.99, 11.068], [0.596, 0.721, 8.475], [5.843, 1.519, 14.736], [1.695, 3.724, 16.432], [3.448, 6.298, 5.614], [4.139, 8.991, 5.324], [7.376, 9.454, 11.457], [3.066, 0.124, 11.429], [5.221, 7.934, 12.223], [2.056, 1.378, 8.793], [0.861, 4.939, 11.288], [9.265, 8.388, 9.849], [1.822, 0.776, 12.279], [6.699, 6.799, 10.185], [5.265, 2.468, 13.509], [10.097, 4.405, 10.389], [4.623, 0.496, 11.634], [1.498, 8.148, 5.194], [10.365, 4.466, 8.782], [0.065, 3.648, 16.647], [6.758, 9.815, 5.563], [2.825, 8.132, 7.405], [6.225, 3.198, 9.597], [8.307, 6.558, 8.074], [2.994, 7.885, 5.797], [4.044, 8.049, 9.83], [2.772, 0.445, 9.871], [4.999, 3.748, 12.526], [8.932, 0.849, 6.614], [8.086, 7.382, 12.863], [9.318, 9.075, 5.296], [3.603, 5.219, 6.875], [0.397, 2.699, 6.866], [4.455, 2.186, 7.261], [5.073, 0.924, 6.424], [7.565, 2.345, 9.737], [1.516, 5.427, 13.724], [5.297, 2.321, 8.66], [10.45, 8.149, 7.404], [1.056, 3.74, 7.975], [2.969, 6.452, 11.607], [9.045, 8.014, 8.233], [8.076, 9.159, 7.655], [2.073, 5.637, 23.746], [5.411, 8.615, 16.276], [9.068, 5.636, 23.743], [5.954, 8.731, 18.21], [5.542, 7.007, 19.459], [3.893, 5.696, 19.569], [1.915, 9.487, 20.055], [7.481, 2.258, 19.893], [9.062, 2.827, 23.802], [2.067, 0.386, 23.752], [0.32, 1.678, 23.38], [0.324, 0.424, 21.797], [8.643, 0.871, 17.142], [9.075, 9.516, 22.283], [9.073, 0.388, 23.754], [0.319, 3.151, 21.994], [3.821, 6.926, 23.378], [7.577, 7.542, 17.656], [3.916, 4.079, 18.001], [5.57, 8.076, 23.805], [7.161, 5.688, 19.563], [5.566, 0.386, 23.739], [9.313, 6.716, 17.311], [7.328, 0.419, 21.796], [2.071, 4.264, 22.275], [8.425, 3.973, 20.127], [2.288, 4.333, 20.111], [7.214, 10.183, 17.714], [5.702, 3.229, 17.385], [5.55, 9.704, 20.163], [9.066, 4.262, 22.277], [7.306, 5.673, 21.796], [0.209, 7.307, 20.144], [4.085, 0.49, 19.688], [9.042, 10.186, 15.557], [5.564, 4.266, 22.279], [2.073, 2.828, 23.803], [9.16, 6.31, 19.411], [2.071, 8.078, 23.804], [9.974, 1.476, 13.329], [9.046, 1.19, 19.434], [6.781, 4.854, 17.885], [7.325, 8.397, 21.993], [7.49, 2.426, 17.873], [5.566, 5.634, 23.757], [9.623, 9.131, 20.131], [3.808, 0.417, 21.791], [0.013, 10.453, 17.574], [5.571, 9.508, 22.275], [5.563, 2.826, 23.803], [5.559, 4.482, 20.224], [3.822, 8.393, 21.986], [3.955, 9.653, 18.195], [3.816, 1.677, 23.372], [2.074, 3.246, 18.511], [3.818, 3.141, 21.978], [2.21, 6.947, 19.931], [7.32, 6.926, 23.38], [0.324, 8.397, 21.983], [0.325, 5.674, 21.791], [7.313, 3.146, 21.984], [0.286, 0.199, 19.546], [0.323, 6.93, 23.374], [2.072, 9.514, 22.277], [3.825, 5.67, 21.794], [2.446, 8.264, 18.224], [5.391, 1.916, 19.259], [4.979, 1.665, 16.084], [7.316, 1.68, 23.374], [9.076, 8.076, 23.806], [2.182, 1.418, 19.222], [9.917, 5.085, 16.27], [8.827, 2.324, 14.328], [3.584, 7.207, 14.538], [7.511, 6.171, 15.109], [10.1, 9.538, 12.207], [5.864, 4.982, 13.179], [3.541, 9.269, 14.844], [1.859, 8.876, 16.439], [3.371, 5.398, 15.575], [6.856, 7.66, 11.671], [9.818, 7.782, 15.653], [5.894, 0.02, 13.971], [3.446, 6.641, 17.716], [7.532, 1.547, 12.178], [1.006, 10.004, 14.387], [0.085, 3.321, 18.24], [7.363, 8.595, 15.113], [9.67, 6.102, 13.823], [6.263, 0.286, 12.202], [0.427, 7.61, 18.158], [0.195, 9.44, 15.905]]}, "structure_after_r2SCAN": {"cell_angstrom": [10.5, 10.5, 29.0], "elements": "Si Si O O O Si O Si Si O O Si O O Si O O O O O O Si O O Si Si Si Si O O O Si O O O O Si O Si O O O O O Si O O O Si O O Si O Si O O Si O O O Si O Si O O O O O Si O Si O O O O Hf O Hf O Hf O O Hf O Hf Hf O O Hf O O O Hf O Hf O Hf O O O Hf O Hf O Hf Hf O Hf O O O O O O O O O O O O Hf O O O O Hf Hf O O Hf O O O Hf Hf Hf O Hf O O Hf O O O Al O O O O La O La Al O O O O O O La La Al O Al", "tags": "01101100010001111011011010111101100111011111110010010011101000001100010021211111222212222112121221111122111221211121212122121212122221222111221111111111111111111111", "positions_angstrom": [[5.265, 9.789, 6.25], [7.575, 5.768, 9.32], [3.335, 4.056, 12.498], [4.364, 3.748, 6.655], [8.71, 5.284, 10.45], [2.139, 5.183, 12.236], [2.082, 4.79, 7.305], [4.171, 7.804, 8.263], [0.012, 1.104, 6.977], [2.929, 9.014, 11.916], [4.382, 6.175, 7.983], [0.307, 8.926, 5.985], [2.952, 1.602, 7.46], [9.588, 2.179, 15.72], [9.038, 9.51, 10.95], [7.241, 1.517, 15.057], [5.646, 3.949, 15.49], [5.263, 8.869, 7.627], [8.092, 3.775, 13.931], [9.133, 0.479, 10.316], [6.665, 4.502, 8.775], [3.817, 7.739, 11.399], [1.794, 2.929, 9.211], [0.81, 10.486, 6.088], [8.526, 1.827, 10.946], [8.231, 9.89, 6.222], [0.495, 0.162, 12.994], [6.783, 4.621, 14.536], [5.437, 3.531, 10.982], [9.679, 2.963, 11.043], [0.596, 0.721, 8.475], [5.692, 1.35, 14.61], [1.597, 3.318, 16.214], [3.448, 6.298, 5.614], [4.139, 8.991, 5.324], [7.407, 9.382, 11.465], [3.099, 0.07, 11.388], [5.211, 7.846, 12.198], [2.056, 1.378, 8.793], [0.814, 4.93, 11.257], [9.275, 8.351, 9.835], [1.89, 0.733, 12.274], [6.672, 6.8, 10.127], [5.164, 2.337, 13.387], [10.064, 4.383, 10.368], [4.67, 0.422, 11.471], [1.498, 8.148, 5.194], [10.365, 4.466, 8.782], [-0.026, 3.311, 16.45], [6.758, 9.815, 5.563], [2.825, 8.132, 7.405], [6.204, 3.208, 9.602], [8.307, 6.558, 8.074], [2.994, 7.885, 5.797], [4.037, 8.047, 9.824], [2.742, 0.402, 9.846], [4.939, 3.694, 12.501], [8.932, 0.849, 6.614], [8.012, 7.219, 12.837], [9.318, 9.075, 5.296], [3.603, 5.219, 6.875], [0.397, 2.699, 6.866], [4.455, 2.186, 7.261], [5.073, 0.924, 6.424], [7.515, 2.334, 9.818], [1.42, 5.343, 13.663], [5.297, 2.321, 8.66], [10.45, 8.149, 7.404], [1.056, 3.74, 7.975], [2.92, 6.408, 11.524], [9.045, 8.014, 8.233], [8.076, 9.159, 7.655], [1.924, 5.187, 23.521], [5.343, 8.165, 16.109], [8.92, 5.187, 23.517], [5.83, 8.325, 18.039], [5.33, 6.594, 19.289], [3.74, 5.284, 19.365], [1.792, 9.073, 19.843], [7.34, 1.834, 19.719], [8.913, 2.377, 23.577], [1.919, -0.064, 23.527], [0.171, 1.228, 23.155], [0.175, -0.025, 21.571], [8.53, 0.551, 16.93], [8.927, 9.066, 22.057], [8.925, -0.062, 23.528], [0.17, 2.701, 21.768], [3.672, 6.476, 23.153], [7.413, 7.062, 17.834], [3.757, 3.729, 17.82], [5.422, 7.626, 23.58], [7.042, 5.346, 19.348], [5.418, -0.064, 23.513], [9.116, 6.347, 17.109], [7.18, -0.031, 21.57], [1.923, 3.814, 22.049], [8.308, 3.524, 19.941], [2.129, 3.89, 19.912], [7.175, 9.689, 17.338], [5.555, 2.897, 17.289], [5.408, 9.299, 19.933], [8.917, 3.812, 22.051], [7.158, 5.223, 21.571], [0.069, 6.831, 19.922], [3.9, 0.059, 19.466], [8.973, 10.007, 15.25], [5.415, 3.816, 22.053], [1.924, 2.379, 23.578], [9.101, 5.774, 19.172], [1.922, 7.629, 23.579], [9.998, 1.403, 13.193], [8.915, 0.778, 19.238], [6.768, 4.438, 17.697], [7.176, 7.947, 21.768], [7.29, 1.967, 17.726], [5.417, 5.184, 23.531], [9.479, 8.69, 19.913], [3.66, -0.033, 21.566], [-0.124, 10.081, 17.356], [5.423, 9.058, 22.05], [5.415, 2.377, 23.578], [5.436, 4.055, 19.978], [3.673, 7.943, 21.76], [3.803, 9.243, 17.948], [3.667, 1.227, 23.147], [1.939, 2.824, 18.302], [3.669, 2.691, 21.752], [2.059, 6.522, 19.731], [7.171, 6.476, 23.155], [0.175, 7.947, 21.758], [0.176, 5.224, 21.566], [7.165, 2.697, 21.758], [0.126, -0.232, 19.341], [0.175, 6.48, 23.149], [1.924, 9.065, 22.051], [3.676, 5.22, 21.569], [2.274, 7.863, 18.023], [5.194, 1.493, 19.081], [4.792, 1.423, 15.933], [7.168, 1.23, 23.149], [8.927, 7.626, 23.58], [2.018, 0.993, 18.996], [9.908, 4.788, 16.086], [8.665, 2.055, 14.137], [3.484, 6.94, 14.336], [7.516, 5.914, 15.182], [10.174, 9.486, 12.109], [5.812, 4.889, 13.2], [3.46, 8.992, 14.789], [1.697, 8.472, 16.239], [3.268, 5.111, 15.404], [6.838, 7.599, 11.632], [9.631, 7.554, 15.537], [5.754, -0.136, 13.846], [3.294, 6.267, 17.512], [7.57, 1.458, 12.24], [0.998, 9.893, 14.322], [-0.029, 2.969, 18.04], [7.273, 8.418, 14.931], [9.584, 5.823, 13.709], [6.256, 0.196, 12.136], [0.265, 7.21, 17.958], [0.079, 9.168, 15.712]]}, "run_times": ["melt and quench of 2 cells with the learned potential PET-MAD, 64 runs (164 atoms): 2,289 to 4,539 s each on 4 vCPUs (AMD EPYC, Intel Xeon).", "r²SCAN relaxation, 128 runs (164 atoms): 127 to 995 s each on 16 vCPUs (AMD EPYC, Intel Xeon).", "HSE06 single point, 4 runs (164 atoms): 463 to 758 s each on 16 vCPUs (AMD EPYC)."]}